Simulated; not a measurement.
{"molecule": "NbCl5(PMe3)", "what": "How pentachloro(trimethylphosphine)niobium ionises, takes up an electron and breaks into ions, in the gas", "formula": "C3H9Cl5NbP", "ligands": {"PMe3": "trimethylphosphine"}, "about": "Each species is calculated as one molecule in vacuum, in its lowest form found. Molecules are chosen to fill series, and some have never been made.", "series": ["The ions of MCl5(PMe3), in the gas", "The ions of NbCl5L (L neutral), in the gas", "Ions by the loss of Cl from MCl5(PMe3), in the gas", "Ions by the loss of Cl from NbCl5L (L neutral), in the gas", "Ions by the loss of PMe3 from MCl5(PMe3), in the gas", "Ions by the loss of L from NbCl5L (L neutral), in the gas"], "method": {"program": "PySCF 2.15.1, with density fitting. Our own code converges most of its orbitals, by direct minimisation, moves the atoms, and does some of its sums in a faster order.", "structures": "Relaxed in ωB97X-D3(BJ) and def2-TZVP (def2-SVP on C and H past 12 atoms), with core potentials beyond Kr, and with diffuse s and p functions for an anion. Differences of its forces gave the harmonic vibrations. Hirshfeld's charges and spins rest on spherical, spin-restricted Hartree–Fock atoms in their ground configurations, with fractional fillings.", "search": "A neutral's shapes, conformers and spins were searched with the learned potential OrbMol-v2, and then with DFT. Each ion was relaxed in its likely spins, first in def2-SVP, from the neutral's structure, from forms that the potential proposed and, with up to 8 atoms, from stretched and bent ones. It's the lowest form that any start reached, even if its bonds changed. Other isomers weren't searched for, and may lie lower. For NbCl5(PMe3)⁺, a low form with other bonds that the search had passed over was then tried in ωB97M-V. Whatever its spin, such a further form is given only if, with the shared terms, it's over 0.05 eV below the first in ωB97M-V, and below it in another functional too.", "energies": "Differences of single points on those structures, with all electrons and scalar relativity (X2C), in x2c-TZVPPall with diffuse s, p and d functions (on H, x2c-TZVPall with a diffuse s). Each electronic state is the lowest found in ωB97X-D3(BJ), and the other methods start from it. Open shells are unrestricted, and so is a singlet where that was found to lower it. The main method is ωB97M-V, whose VV10 term is added after convergence, and B2GP-PLYP is a double hybrid. Each species has the spin that is lowest in ωB97M-V, unless all three other functionals put another lower. PBE0, and r²SCAN more so, tend to spread a hole or an extra electron too widely, which makes such ions too stable. An anion counts only if it holds its electron, in ωB97M-V and at its own structure, since the energy of one that doesn't depends on the basis.", "shared_terms": "Every method's value includes the same spin–orbit shift, from two-component X2C with Boettger's screening, in a split-valence basis, with 30% exact and 70% non-collinear Slater exchange, whose spin part is scaled where a transition metal's spin would otherwise change. In tests that scaling itself lowered a state by up to 0.14 eV (2% of an ionisation energy), and which states had it isn't recorded. The shift can also miss much of a degenerate level's lowering, which matters most in small radicals of heavy metals. Adiabatic values and thresholds are for 0 K, with the same unscaled zero-point energies. Vertical ones have none. An affinity is positive where the anion lies below the neutral.", "neutrals_whose_search_was_refined_in_PBE0-D3(BJ)_in_dft": ["NbCl5(PMe3)", "NbCl5", "PMe3"]}, "checks_against_measurements": ["On 24 measured vertical ionisation energies of transition metals' compounds (d⁰ and d¹⁰ halides and oxides, metallocenes and two carbonyls), ωB97M-V is off by a mean of 0.22 eV (2.3%), which passes the limit of 5% that was set beforehand, as do its trends. It had no case like this one, so this counts as unchecked.", "On 23 measured adiabatic ionisation energies of transition metals' compounds (small oxides, carbonyls, Cp compounds and three monofluorides), ωB97M-V is off by a mean of 0.22 eV (2.9%), which passes the limit of 5% that was set beforehand, as do its trends. It had no case like this one, so this counts as unchecked.", "On 36 measured adiabatic electron affinities of transition metals' compounds (mostly oxides and carbonyls, with only two halides), ωB97M-V is off by a mean of 0.20 eV (9.8%), which passes the limit of 12% that was set beforehand, as do its trends. It had no case like this one, so this counts as unchecked.", "On 14 measured vertical detachment energies (two thirds of them of metal halides' closed-shell anions), ωB97M-V is off by a mean of 0.13 eV (2.7%), but that is too few to judge. It gave no value for 1 more. Its mean signed error is -2.0%, and its largest is 0.22 eV. Its differences between related molecules are 17% off, and 5 of the 5 that are clearly not zero have the right sign. The other methods' mean errors are PBE0-D3(BJ) 11.1% on 14, r²SCAN-D4 15.0% on 14, B2GP-PLYP-D3(BJ) 5.4% on 14, CCSD(T) 1.2% on 14.", "On 16 measured thresholds of dissociative ionisation (of halomethanes, three hydrides and three carbonyls), ωB97M-V is off by a mean of 0.25 eV (2.1%), which passes the limit of 3% that was set beforehand, as do its trends. It had no case like this one, so this counts as unchecked.", "Vertical affinities and the other thresholds have no check of their own."], "check_of_the_search": "120 of these molecules, of up to 25 atoms, were drawn at random and calculated again from other starts, with twice the search. Of 63 main-group ones, 59 kept their ionisation energies and adiabatic affinity within 0.05 eV (about 0.5% of an ionisation energy), and in 1 a value changed by over 0.2 eV or only one search found the ion. Of 57 with a transition metal, 54 kept their ionisation energies and adiabatic affinity within 0.05 eV (about 0.5% of an ionisation energy), and in none a value changed by over 0.2 eV or only one search found the ion.", "check_in_a_second_code": "Psi4 1.11 repeated ωB97M-V's single points for 56 small molecules drawn at random, from its own first guess and with no search for the electronic state. Of 99 adiabatic ionisation energies and affinities, 88 agree within 0.02 eV (about 0.2% of an ionisation energy, or 1% of an affinity), and 9 differ by over 0.1 eV. In 8 of those Psi4's total energies are the higher, as they would be if it stopped in a higher state. The median difference is 0.3 meV. ", "doubts": ["Some of these results are doubtful; see the notes after them."], "ionisation": {"vertical_ionisation_energy": {"eV": {"ωB97M-V": 9.59, "PBE0-D3(BJ)": 9.31, "r²SCAN-D4": 9.13, "B2GP-PLYP-D3(BJ)": 9.45}, "agreement": "They agree on its sign, and span 0.46 eV (5% of ωB97M-V's).", "of_which_eV": {"spin–orbit": 0.0}}, "adiabatic_ionisation_energy": {"the_ion_is": "loosely held pieces", "eV": {"ωB97M-V": 8.67, "PBE0-D3(BJ)": 8.51, "r²SCAN-D4": 8.37, "B2GP-PLYP-D3(BJ)": 8.7}, "agreement": "They agree on its sign, and span 0.33 eV (4% of ωB97M-V's).", "of_which_eV": {"zero-point": -0.05, "spin–orbit": 0.0}}, "the_ion's_relaxation_from_the_neutral's_structure_in_ωB97M-V_eV": -0.87, "the_orbital_that_is_emptied_in_ωB97M-V": {"percent_on": {"Cl 3p": 38, "P 3p": 35, "C 2p": 8, "Nb 4d": 6, "P 3s": 6, "H 1s": 5}, "rms_radius_Å": 2.4, "without_that_electron_it_is_a": "doublet"}, "notes": ["NbCl5(PMe3)⁺ has 1 stretched or broken Nb–P bond (3.86 Å). Without the long bond, its pieces are NbCl5 (Hirshfeld charge +0.24) and C3H9P (Hirshfeld charge +0.76).", "A spectrum is unlikely to show the adiabatic value, since that form is so unlike the neutral, and a barrier may lie between them.", "In ωB97M-V a doublet form of NbCl5(PMe3)⁺ with the neutral's bonds lies 0.09 eV higher at 0 K, and gives an ionisation energy of 8.76 eV."]}, "attachment": {"vertical_electron_affinity": {"eV": {"ωB97M-V": 2.64, "PBE0-D3(BJ)": 2.38, "r²SCAN-D4": 2.14, "B2GP-PLYP-D3(BJ)": 2.28}, "agreement": "They agree on its sign, and span 0.50 eV (19% of ωB97M-V's).", "of_which_eV": {"spin–orbit": 0.02}}, "adiabatic_electron_affinity": {"eV": {"ωB97M-V": 3.04, "PBE0-D3(BJ)": 2.75, "r²SCAN-D4": 2.58, "B2GP-PLYP-D3(BJ)": 2.66}, "agreement": "They agree on its sign, and span 0.46 eV (15% of ωB97M-V's).", "of_which_eV": {"zero-point": 0.04, "spin–orbit": 0.01}}, "anion's_vertical_detachment_energy": {"eV": {"ωB97M-V": 3.28, "PBE0-D3(BJ)": 2.99, "r²SCAN-D4": 2.72, "B2GP-PLYP-D3(BJ)": 2.88}, "agreement": "They agree on its sign, and span 0.56 eV (17% of ωB97M-V's).", "of_which_eV": {"spin–orbit": 0.01}}, "the_ion's_relaxation_from_the_neutral's_structure_in_ωB97M-V_eV": -0.38, "the_extra_electron's_orbital_in_the_relaxed_anion_in_ωB97M-V": {"percent_on": {"Nb 4d": 69, "Cl 3p": 25, "beyond the free atoms' filled and partly filled shells": 5}, "rms_radius_Å": 1.7, "without_that_electron_it_is_a": "singlet"}}, "breaking": {"a_threshold_is": "The least energy that an electron has to bring, for two parts at rest in their lowest forms. An ion can appear later than that, since no barrier or rate of breaking is calculated, and attachment happens only at the molecule's resonances, which aren't calculated either. A negative threshold means that the step gives out energy. To break a bond into neutrals or an ion pair, an electron usually has to excite the molecule first, which can take several eV more than the energy given. Only the breaks that are listed were calculated, and another, such as one within a ligand or the loss of H2 or HX, may need less.", "breaks": [{"parts": [{"species": "NbCl4(PMe3)", "name": "tetrachloro(trimethylphosphine)niobium", "spins": {"NbCl4(PMe3)": "doublet"}, "notes": ["Its ions weren't calculated here."]}, {"species": "Cl", "name": "chlorine atom", "spins": {"Cl": "doublet", "Cl⁺": "triplet", "Cl⁻": "singlet"}, "in_ωB97M-V_eV": {"adiabatic ionisation energy": 12.99, "adiabatic electron affinity": 3.59}}], "thresholds": [{"bond dissociation energy at 0 K": "NbCl5(PMe3) → NbCl4(PMe3) + Cl", "eV": {"ωB97M-V": 2.82, "PBE0-D3(BJ)": 2.95, "r²SCAN-D4": 3.17, "B2GP-PLYP-D3(BJ)": 3.11}, "agreement": "They agree on its sign, and span 0.35 eV (12% of ωB97M-V's).", "of_which_eV": {"zero-point": -0.06, "spin–orbit": -0.04}}, {"dissociative ionisation": "e⁻ + NbCl5(PMe3) → NbCl4(PMe3) + Cl⁺ + 2 e⁻", "eV": {"ωB97M-V": 15.8, "PBE0-D3(BJ)": 15.93, "r²SCAN-D4": 16.2, "B2GP-PLYP-D3(BJ)": 16.0}, "agreement": "They agree on its sign, and span 0.40 eV (3% of ωB97M-V's).", "of_which_eV": {"zero-point": -0.06, "spin–orbit": -0.02}, "dissociation_energy_of_NbCl5(PMe3)⁺_into_these_in_ωB97M-V_eV": 7.13}, {"dissociative attachment": "e⁻ + NbCl5(PMe3) → NbCl4(PMe3) + Cl⁻", "eV": {"ωB97M-V": -0.77, "PBE0-D3(BJ)": -0.57, "r²SCAN-D4": -0.4, "B2GP-PLYP-D3(BJ)": -0.4}, "agreement": "They agree on its sign, and span 0.37 eV (48% of ωB97M-V's).", "of_which_eV": {"zero-point": -0.06, "spin–orbit": 0.0}, "dissociation_energy_of_NbCl5(PMe3)⁻_into_these_in_ωB97M-V_eV": 2.27}]}, {"parts": [{"species": "NbCl5", "name": "niobium pentachloride", "spins": {"NbCl5": "singlet", "NbCl5⁺": "doublet", "NbCl5⁻": "doublet"}, "in_ωB97M-V_eV": {"adiabatic ionisation energy": 10.2, "adiabatic electron affinity": 3.42}}, {"species": "PMe3", "name": "trimethylphosphine", "spins": {"PMe3": "singlet", "PMe3⁺": "doublet"}, "in_ωB97M-V_eV": {"adiabatic ionisation energy": 7.79}, "notes": ["No form of PMe3⁻ was found that holds its electron and lies less than 1 eV above PMe3, in ωB97X-D3(BJ) and without zero-point energy."]}], "thresholds": [{"bond dissociation energy at 0 K": "NbCl5(PMe3) → NbCl5 + PMe3", "eV": {"ωB97M-V": 1.32, "PBE0-D3(BJ)": 1.4, "r²SCAN-D4": 1.27, "B2GP-PLYP-D3(BJ)": 1.49}, "agreement": "They agree on its sign, and span 0.22 eV (17% of ωB97M-V's).", "of_which_eV": {"zero-point": -0.07, "spin–orbit": 0.0}}, {"dissociative ionisation": "e⁻ + NbCl5(PMe3) → NbCl5⁺ + PMe3 + 2 e⁻", "eV": {"ωB97M-V": 11.52, "PBE0-D3(BJ)": 11.44, "r²SCAN-D4": 11.28, "B2GP-PLYP-D3(BJ)": 11.64}, "agreement": "They agree on its sign, and span 0.36 eV (3% of ωB97M-V's).", "of_which_eV": {"zero-point": -0.07, "spin–orbit": 0.0}, "dissociation_energy_of_NbCl5(PMe3)⁺_into_these_in_ωB97M-V_eV": 2.85}, {"dissociative ionisation": "e⁻ + NbCl5(PMe3) → NbCl5 + PMe3⁺ + 2 e⁻", "eV": {"ωB97M-V": 9.11, "PBE0-D3(BJ)": 8.97, "r²SCAN-D4": 8.78, "B2GP-PLYP-D3(BJ)": 9.17}, "agreement": "They agree on its sign, and span 0.39 eV (4% of ωB97M-V's).", "of_which_eV": {"zero-point": -0.09, "spin–orbit": 0.0}, "dissociation_energy_of_NbCl5(PMe3)⁺_into_these_in_ωB97M-V_eV": 0.44}, {"dissociative attachment": "e⁻ + NbCl5(PMe3) → NbCl5⁻ + PMe3", "eV": {"ωB97M-V": -2.1, "PBE0-D3(BJ)": -1.76, "r²SCAN-D4": -1.69, "B2GP-PLYP-D3(BJ)": -1.58}, "agreement": "They agree on its sign, and span 0.52 eV (25% of ωB97M-V's).", "of_which_eV": {"zero-point": -0.1, "spin–orbit": -0.02}, "dissociation_energy_of_NbCl5(PMe3)⁻_into_these_in_ωB97M-V_eV": 0.95}, {"ion pair": "e⁻ + NbCl5(PMe3) → NbCl5⁻ + PMe3⁺ + e⁻", "eV": {"ωB97M-V": 5.7, "PBE0-D3(BJ)": 5.82, "r²SCAN-D4": 5.83, "B2GP-PLYP-D3(BJ)": 6.1}, "agreement": "They agree on its sign, and span 0.40 eV (7% of ωB97M-V's).", "of_which_eV": {"zero-point": -0.12, "spin–orbit": -0.02}}]}], "notes": ["Some or all of the channels that give an ion of NbCl4(PMe3) are missing here, and they may need much less than those given."]}, "structures": [{"species": "NbCl5(PMe3)", "spin": "singlet", "in_ωB97X-D3(BJ)": {"parts": [{"part": "Nb", "count": 1, "Hirshfeld_charge_e": 0.66}, {"part": "Cl", "count": 1, "distances_Å": {"Nb–Cl": 2.336}, "Hirshfeld_charge_e": -0.2}, {"part": "Cl", "count": 3, "distances_Å": {"Nb–Cl": 2.322}, "Hirshfeld_charge_e": -0.19}, {"part": "Cl", "count": 1, "distances_Å": {"Nb–Cl": 2.28}, "Hirshfeld_charge_e": -0.17}, {"part": "PMe3", "count": 1, "distances_Å": {"Nb–P": 2.648}, "Hirshfeld_charge_e": 0.28}], "angles_degrees": {"Cl–Nb–Cl": [88, 90, 96, 98, 101, 163, 164], "Cl–Nb–P": [78, 82, 85, 174]}, "zero_point_energy_eV": 3.351, "atoms_Å": "Nb 0.000 0.000 0.000; Cl 1.699 1.498 0.573; Cl 0.860 -1.538 1.512; Cl -1.195 -1.732 -0.962; Cl -0.429 1.247 -1.909; Cl -1.595 0.908 1.353; C 2.666 0.343 -2.638; P 2.026 -0.877 -1.461; C 3.482 -1.351 -0.493; C 1.673 -2.336 -2.475; H 1.903 0.557 -3.397; H 3.574 -0.043 -3.124; H 2.898 1.274 -2.103; H 4.319 -1.590 -1.165; H 3.244 -2.227 0.125; H 3.763 -0.522 0.170; H 2.566 -2.637 -3.043; H 0.852 -2.107 -3.168; H 1.352 -3.161 -1.824"}}, {"species": "NbCl5(PMe3)⁺", "spin": "doublet", "⟨S²⟩_in_ωB97M-V": 0.75, "starts_relaxed": {"by the learned potential": 20, "by DFT": 3}, "in_ωB97X-D3(BJ)": {"parts": [{"part": "Nb", "count": 1, "Hirshfeld_charge_e": 0.76, "Hirshfeld_spin": 0.01}, {"part": "Cl", "count": 3, "distances_Å": {"Nb–Cl": 2.253}, "Hirshfeld_charge_e": -0.09, "Hirshfeld_spin": 0.0}, {"part": "Cl", "count": 1, "distances_Å": {"Nb–Cl": 2.391}, "Hirshfeld_charge_e": -0.17, "Hirshfeld_spin": 0.11}, {"part": "Cl", "count": 1, "distances_Å": {"Nb–Cl": 2.219}, "Hirshfeld_charge_e": -0.04, "Hirshfeld_spin": 0.01}, {"part": "PMe3", "count": 1, "distances_Å": {"Nb–P": 3.861}, "Hirshfeld_charge_e": 0.76, "Hirshfeld_spin": 0.85}], "angles_degrees": {"Cl–Nb–Cl": [87, 89, 91, 94, 118, 121, 177], "Cl–Nb–P": [49, 65, 66, 128, 138]}, "zero_point_energy_eV": 3.297, "atoms_Å": "Nb 0.000 0.000 0.000; Cl -2.057 0.248 0.883; Cl -0.802 0.345 -2.087; Cl 2.137 -0.354 -1.011; Cl 0.132 -2.124 0.763; Cl 0.871 1.675 1.167; C 1.706 -1.789 -4.143; P 1.155 -2.577 -2.633; C 2.401 -3.684 -1.980; C -0.393 -3.448 -2.898; H 0.957 -1.053 -4.469; H 1.836 -2.553 -4.928; H 2.661 -1.278 -3.962; H 2.560 -4.515 -2.687; H 2.066 -4.085 -1.013; H 3.341 -3.133 -1.837; H -0.240 -4.246 -3.644; H -1.155 -2.747 -3.268; H -0.735 -3.894 -1.953"}}, {"species": "NbCl5(PMe3)⁻", "spin": "doublet", "⟨S²⟩_in_ωB97M-V": 0.75, "starts_relaxed": {"by the learned potential": 20, "by DFT": 3}, "in_ωB97X-D3(BJ)": {"parts": [{"part": "Nb", "count": 1, "Hirshfeld_charge_e": 0.51, "Hirshfeld_spin": 0.78}, {"part": "Cl", "count": 1, "distances_Å": {"Nb–Cl": 2.392}, "Hirshfeld_charge_e": -0.27, "Hirshfeld_spin": 0.01}, {"part": "Cl", "count": 2, "distances_Å": {"Nb–Cl": 2.423}, "Hirshfeld_charge_e": -0.35, "Hirshfeld_spin": 0.06}, {"part": "Cl", "count": 1, "distances_Å": {"Nb–Cl": 2.361}, "Hirshfeld_charge_e": -0.27, "Hirshfeld_spin": 0.0}, {"part": "Cl", "count": 1, "distances_Å": {"Nb–Cl": 2.368}, "Hirshfeld_charge_e": -0.34, "Hirshfeld_spin": 0.06}, {"part": "PMe3", "count": 1, "distances_Å": {"Nb–P": 2.612}, "Hirshfeld_charge_e": 0.07, "Hirshfeld_spin": 0.03}], "angles_degrees": {"Cl–Nb–Cl": [88, 90, 91, 93, 95, 104, 160, 173], "Cl–Nb–P": [76, 84, 86, 87, 172]}, "zero_point_energy_eV": 3.316, "atoms_Å": "Nb 0.000 0.000 0.000; Cl 1.778 1.497 0.565; Cl 0.735 -1.579 1.684; Cl -1.180 -1.762 -1.037; Cl -0.605 1.404 -1.878; Cl -1.592 1.001 1.438; C 2.646 0.360 -2.630; P 2.006 -0.854 -1.438; C 3.474 -1.327 -0.476; C 1.723 -2.324 -2.473; H 1.843 0.613 -3.336; H 3.522 -0.034 -3.168; H 2.915 1.275 -2.085; H 4.295 -1.645 -1.137; H 3.194 -2.141 0.208; H 3.786 -0.467 0.133; H 2.635 -2.601 -3.025; H 0.905 -2.115 -3.176; H 1.406 -3.155 -1.827"}}], "notes_on_the_results": {"doubts": ["ωB97M-V lies 0.34 eV outside the other functionals' range for e⁻ + NbCl5(PMe3) → NbCl5⁻ + PMe3, so the main value is unsure. In smaller compounds of transition metals where it did so, CCSD(T) usually lay towards the others."]}, "run_times": ["ωB97X-D3(BJ) relaxations of a neutral species, with its vibrations, and its single points in four functionals and with spin–orbit coupling, and its ions at that structure, its Hartree–Fock orbitals and its dipole in small fields, in PySCF (19 atoms): 2,078 s on 16 vCPUs (AMD EPYC).", "search over the ions' shapes, conformers and spins, with the learned potential OrbMol-v2, 3 runs (6 to 19 atoms): 20 to 83 s each on 4 vCPUs (AMD EPYC).", "ωB97X-D3(BJ) relaxations of a cation, with its vibrations, and its single points in four functionals and with spin–orbit coupling, in PySCF (19 atoms): 3,186 s on 16 vCPUs (AMD EPYC).", "ωB97X-D3(BJ) relaxations of an anion, with its vibrations, and its single points in four functionals and with spin–orbit coupling, in PySCF (19 atoms): 4,449 s on 16 vCPUs (AMD EPYC).", "ωB97X-D3(BJ) relaxations of a cation, with its vibrations, and its single points in four functionals and with spin–orbit coupling, in PySCF, 2 runs (6 to 19 atoms): 815 to 1,542 s each on 8 vCPUs (AMD EPYC).", "search over shapes, conformers and spins, with the learned potential OrbMol-v2 (18 atoms): 63 s on 4 vCPUs (AMD EPYC).", "ωB97X-D3(BJ) relaxations of a neutral species, with its vibrations, and its single points in four functionals and with spin–orbit coupling, in PySCF (18 atoms): 1,693 s on 16 vCPUs (AMD EPYC).", "ωB97X-D3(BJ) relaxations of a neutral species, with its vibrations, and its single points in four functionals and with spin–orbit coupling, and its ions at that structure, its Hartree–Fock orbitals and its dipole in small fields, in PySCF, 2 runs (1 to 13 atoms): 20 to 248 s each on 4 vCPUs (AMD EPYC).", "ωB97X-D3(BJ) relaxations of a cation, with its vibrations, and its single points in four functionals and with spin–orbit coupling, in PySCF, 2 runs (1 to 13 atoms): 14 to 298 s each on 4 vCPUs (AMD EPYC).", "ωB97X-D3(BJ) relaxations of an anion, with its vibrations, and its single points in four functionals and with spin–orbit coupling, in PySCF (1 atoms): 13 s on 4 vCPUs (AMD EPYC).", "ωB97X-D3(BJ) relaxations of a neutral species, with its vibrations, and its single points in four functionals and with spin–orbit coupling, and its ions at that structure, its Hartree–Fock orbitals and its dipole in small fields, in PySCF (6 atoms): 851 s on 8 vCPUs (AMD EPYC).", "ωB97X-D3(BJ) relaxations of an anion, with its vibrations, and its single points in four functionals and with spin–orbit coupling, in PySCF (6 atoms): 1,328 s on 8 vCPUs (AMD EPYC).", "ωB97X-D3(BJ) relaxations of an anion, in PySCF (13 atoms): 48 s on 4 vCPUs (AMD EPYC)."]}